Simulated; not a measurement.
{"formula": "Pd3PtCu3", "space_group": "R-3", "property": "Bader charges", "method": {"name": "r²SCAN, with Bader's analysis of the density", "program": "our DFT code", "known_error": "In our tests on over 100 crystals, our DFT code's and VASP's mean charges of an element differed by 0.01 e in the median, and by about 0.3 e at most, in perchlorates, where our DFT code's match a calculation with all the electrons."}, "notes": ["A Bader charge is not an oxidation state: in a salt it's usually smaller, and in an alloy it also counts how the atoms share the space.", "Our own script averages the atoms' charges, and gives any maximum of the density on a bond between two like atoms of a non-metal or metalloid to those atoms.", "Electrons between the atoms, as in an electride, count as an atom's unless the density has a maximum there.", "The values leave out spin–orbit coupling."], "values": {"mean_charges_e": {"Pd": -0.11, "Pt": -0.44, "Cu": 0.26}, "mean_basin_volumes_Å3": {"Pd": 14.9, "Pt": 17.3, "Cu": 11.0}}, "structure": {"cell": {"a": 7.086, "c": 13.135}, "sites": [["Pd", "18f", 0.0379, 0.2405, 0.4151], ["Pt", "6c", 0, 0, 0.2414], ["Cu", "18f", 0.048, 0.2344, 0.9179]], "relaxed_in": "r²SCAN", "starting_structure": "a calculated one from the Alexandria database"}, "ground_state": {"method": "r²SCAN", "program": "our DFT code", "energy_above_hull_meV_per_atom": 31, "magnetic_order": "none"}, "run_times": {"this_property": ["Our DFT code, r²SCAN single point with Bader charges (14 atoms, 484 k-points): 20 s on 16 vCPUs (AMD EPYC)."]}}